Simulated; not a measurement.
{"formula": "CaSnI4", "space_group": "C2/m", "property": "band gap", "method": {"name": "HSE06, without phonons or spin–orbit coupling, but for the values that name the coupling", "program": "dft", "known_error": "In our tests on 31 oxides and halides of Zn, Cd, Ga, In, Ge, Sn or Sb, HSE06's gap was nearly always narrower than the measured one, by 0.55 eV on average."}, "notes": ["The change that spin–orbit coupling makes to the gap is from HSE06 made self-consistent with it.", "Coordinates of k are in the reciprocal axes of the conventional cell."], "values": {"band_gap_eV": 2.8, "gap_type": "indirect", "valence_top_at": "zone-boundary point k = (0, 0, 0.5)", "conduction_bottom_at": "zone-boundary point k = (1, 0, 0)", "least_direct_gap_eV": 2.92, "least_direct_gap_at": "zone-boundary point k = (0, 0, 0.5)", "band_gap_with_spin_orbit_eV": 2.63, "least_direct_gap_with_spin_orbit_eV": 2.75}, "structure": {"cell": {"a": 15.934, "b": 4.469, "c": 7.817, "beta": 119.06}, "sites": [["Ca", "2a", 0, 0, 0], ["Sn", "2d", 0, 0.5, 0.5], ["I", "4i", 0.1302, 0, 0.8022], ["I", "4i", 0.372, 0, 0.7097]], "relaxed_in": "r²SCAN+rVV10", "starting_structure": "a calculated one, made by putting other elements into a structure from the Materials Project or the Crystallography Open Database and relaxing it with the learned potential PET-OMat"}, "ground_state": {"method": "r²SCAN+rVV10", "program": "dft", "energy_above_hull_meV_per_atom": 0, "band_gap_eV": 2.42, "band_gap_with_spin_orbit_eV": 2.27, "magnetic_order": "none"}, "run_times": {"this_property": ["HSE06 single point with band energies, 2 runs (6 atoms): 7 s (16 k-points, bands at 1 k-point) and 17 s (45 k-points, bands at 10 k-points) on 16 vCPUs (AMD EPYC).", "HSE06+SOC single point with band energies (6 atoms, 16 k-points, bands at 1 k-point): 38 s on 16 vCPUs (AMD EPYC).", "Together these used 17 vCPU-minutes."]}}